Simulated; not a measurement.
{"film": "amorphous In–Ga–Zn oxide (In:Ga:Zn = 1:3:2)", "defect": "one added H", "method": "Plane-wave PAW DFT in VASP 6.6.1, with the potentials In_d, Ga_d_GW, Zn, O and H, at 450 eV, in a periodic amorphous cell of about 72 metal atoms, made self-consistent at the one k-point (¼, ¼, ¼). Each run begins with a rough one in PBEsol, which in a charged cell gives a BRMIX warning, as it starts from neutral atoms. Every run is a single point at a structure that r²SCAN relaxed in our DFT code, in a cell that a learned potential had quenched. A defect's structure is a minimum from a search about one site. It needn't be the lowest there, nor its charge the stable one. The cell has one defect for about 100 O, and a uniform background cancels any charge. Its O are matched to the perfect film's by the least movement, which also names any vacant site, and a distance from the defect is from the nearest of that site and its H. The O K edge is the absorption of X-rays by one O's 1s electron, in the dipole approximation, as the mean of three polarisations. The cell is made self-consistent, without spin, with a whole 1s electron or half of one taken from that O and from the cell, in the meta-GGA r²SCAN or LAK. With that density held, the empty levels are found at four special k-points. A line's energy is its level, plus the cost in total energy of the whole hole in the same functional, plus one constant for each method, which puts crystalline ZnO's highest peak at 537.6 eV, the median of seven published spectra, which span 1.1 eV. Lines are Gaussians, 1 eV wide at half height, and there are no vibrations or excitations of a second electron. Everything is for 528 to 548 eV. The edge is where the cross-section first reaches 0.25 Mb, the mean energy is weighted by it, and a peak is a maximum that stands out by 3% of the highest. An initial-state shift is the depth of r²SCAN's 1s level with no hole, less the mean in the perfect cell. For that, the levels of the half of the atoms that lie furthest from the defect are aligned with the perfect cell's. The O is the hydroxyl's, or at a vacancy the one within 4 Å whose level the vacancy changes most, up or down. It's compared with the O at the same site of the perfect film. A film's spectrum would be the mean over all its O. The initial-state shifts aren't corrected for the charged defect's periodic images or background. In, Ga and Zn count as bonded to O within 2.65, 2.35 and 2.5 Å, and to H within 2.45, 2.2 and 2.25, and H to O within 1.3.", "film's_making": "The film is modelled by 8 cubic, periodic and stoichiometric cells of 168 atoms, with no surface and no hydrogen of their own. A learned potential cooled each from a melt, at 10 K/ps from 1,900 to 700 K, at no pressure. r²SCAN relaxed the cells to zero pressure, though a cube keeps a shear stress of about 1 GPa, and aged them: it put a vacancy (neutral, and +2) or a proton at each O, or a hydride beside each metal atom, relaxed, undid that and relaxed again, and kept any form that was over 0.04 eV lower with no O–O or metal–metal bond. A wider search can still find lower ones. A sputtered or ALD film isn't made so, and its structure may differ.", "known_errors": "At three sites in r²SCAN with a whole hole, a 3×3×3 mesh in place of the four k-points changed the cross-section by 1% on average, and moved the edge and peaks by at most 0.1 eV, though a faint peak can come or go. No larger cell was tried, and no second code has repeated a spectrum.", "lab_check": "Six measured peaks of crystalline β-Ga₂O₃, In₂O₃ and Mg(OH)₂ were compared with our nearest ones. On the scale that we had fixed beforehand, from the highest peaks of ZnO and MgO, r²SCAN's with a whole hole were 1.0 eV off on average, or 30% of the peaks' spacing, which misses our bar of 15%. That matched different peaks of MgO, so after seeing the spectra we set the scale here on ZnO alone. On it the miss is 0.5 eV (15%) with a whole hole in either functional, which is no fresh test. Half a hole does as well on the oxides, but gives no separate first peak in the hydroxide. The heights weren't checked, and we found no measured spectrum of a film like these or of a defect.", "series": "O K edges: added H atoms in amorphous In–Ga–Zn oxide (In:Ga:Zn = 1:3:2)", "cell": {"name": "cell 7, site 116", "atoms_with_no_defect": "In12 Ga36 Zn24 O96", "side_Å": 12.93, "film's_density_g/cm³": 5.48}, "charge": "+1", "hydrogen_is": "a hydroxyl", "atoms_within_4_Å_of_the_defect_or_described_below,_by_their_numbers_in_this_cell,_xyz_in_Å": "H 168: 0.00 0.00 0.00; O 135: -0.28 0.64 0.69; O 89: 0.69 -1.31 -0.95; Ga 36: 0.07 -2.34 0.49; In 2: 1.47 1.91 0.63; In 10: -2.32 0.34 0.98; O 116: 1.21 1.65 -1.61; O 106: -1.72 -1.90 0.59; Zn 63: 2.07 -0.12 -1.69; O 74: -1.42 0.04 -2.43; O 132: 1.43 -1.81 1.68; O 114: 2.84 0.37 0.18; Ga 18: -0.47 -1.54 -2.38; In 4: -0.62 2.04 -2.51; Ga 39: 3.05 -1.33 0.89; O 98: -1.95 2.98 -1.14; O 120: -2.22 2.46 1.73; O 107: 0.27 3.65 0.79; Zn 58: -1.09 -0.36 3.76; O 87: -2.74 -0.65 2.78", "O": "atom 135", "is": "a hydroxyl's O", "neighbours_(and_how_many_O_each_metal_has)": "In at 2.09 Å (5 O), In at 2.16 Å (6 O); H at 0.986 Å", "from_the_defect_Å": 0.99, "in_the_perfect_film": "In at 2.05 Å (5 O), In at 2.08 Å (5 O), Zn at 2.22 Å (5 O)", "moved_from_there_Å": 0.82, "initial-state_shift_in_r²SCAN_eV": 0.74, "of_which_the_change_from_the_perfect_film_eV": 1.08, "absorption_in_the_perfect_film": {"cross-section_in_Mb_at_every_0.5_eV_from_528_eV": {"r²SCAN, whole hole": "0.00 0.00 0.00 0.02 0.12 0.28 0.44 0.71 0.78 0.65 0.63 0.62 0.60 0.59 0.54 0.52 0.59 0.72 0.79 0.76 0.72 0.67 0.60 0.51 0.48 0.49 0.45 0.42 0.45 0.42 0.39 0.36 0.34 0.35 0.31 0.28 0.28 0.29 0.30 0.30 0.32", "r²SCAN, half a hole": "0.00 0.00 0.00 0.04 0.15 0.32 0.54 0.76 0.83 0.78 0.72 0.67 0.67 0.66 0.62 0.61 0.69 0.83 0.91 0.91 0.87 0.85 0.75 0.65 0.67 0.62 0.55 0.55 0.55 0.51 0.47 0.44 0.44 0.39 0.34 0.32 0.32 0.32 0.33 0.34 0.36", "LAK, whole hole": "0.00 0.00 0.00 0.04 0.18 0.31 0.46 0.70 0.71 0.60 0.60 0.60 0.61 0.59 0.52 0.53 0.61 0.73 0.78 0.73 0.67 0.63 0.58 0.49 0.47 0.48 0.43 0.41 0.44 0.42 0.39 0.36 0.35 0.35 0.31 0.28 0.27 0.28 0.29 0.30 0.32"}, "peaks_in_eV_(and_Mb)": {"r²SCAN, whole hole": "531.8 (0.79), 537.0 (0.79), 542.0 (0.45)", "r²SCAN, half a hole": "531.9 (0.83), 537.2 (0.92)", "LAK, whole hole": "531.7 (0.74), 536.9 (0.78), 542.1 (0.44)"}, "edge_eV": {"r²SCAN, whole hole": 530.41, "r²SCAN, half a hole": 530.3, "LAK, whole hole": 530.24}, "mean_energy_eV": {"r²SCAN, whole hole": 537.94, "r²SCAN, half a hole": 538.01, "LAK, whole hole": 537.91}}, "absorption_with_the_defect": {"cross-section_in_Mb_at_every_0.5_eV_from_528_eV": {"r²SCAN, whole hole": "0.00 0.00 0.00 0.00 0.00 0.00 0.00 0.01 0.07 0.18 0.35 0.57 0.64 0.59 0.54 0.53 0.64 0.82 1.03 1.19 1.21 1.06 0.96 1.01 1.01 0.80 0.58 0.46 0.43 0.41 0.41 0.40 0.37 0.37 0.42 0.44 0.40 0.35 0.33 0.33 0.35", "r²SCAN, half a hole": "0.00 0.00 0.00 0.00 0.00 0.00 0.00 0.02 0.08 0.20 0.38 0.55 0.63 0.64 0.59 0.52 0.42 0.43 0.56 0.71 0.87 0.99 1.12 1.35 1.56 1.41 0.97 0.71 0.62 0.58 0.58 0.51 0.45 0.48 0.57 0.54 0.47 0.42 0.40 0.42 0.42", "LAK, whole hole": "0.00 0.00 0.00 0.00 0.00 0.00 0.00 0.01 0.07 0.16 0.31 0.55 0.64 0.58 0.55 0.53 0.65 0.85 1.02 1.15 1.17 1.05 0.94 0.97 1.00 0.84 0.61 0.46 0.42 0.41 0.40 0.39 0.37 0.36 0.40 0.43 0.39 0.35 0.33 0.33 0.34"}, "peaks_in_eV_(and_Mb)": {"r²SCAN, whole hole": "533.9 (0.64), 537.8 (1.23), 539.7 (1.04), 545.4 (0.44)", "r²SCAN, half a hole": "534.3 (0.65), 540.1 (1.57), 545.1 (0.57)", "LAK, whole hole": "533.9 (0.64), 537.8 (1.18), 539.8 (1.01), 545.5 (0.43)"}, "edge_eV": {"r²SCAN, whole hole": 532.75, "r²SCAN, half a hole": 532.66, "LAK, whole hole": 532.84}, "mean_energy_eV": {"r²SCAN, whole hole": 539.34, "r²SCAN, half a hole": 539.96, "LAK, whole hole": 539.36}}, "change_from_the_perfect_film_eV": {"edge": {"r²SCAN, whole hole": 2.35, "r²SCAN, half a hole": 2.36, "LAK, whole hole": 2.6}, "mean energy": {"r²SCAN, whole hole": 1.4, "r²SCAN, half a hole": 1.96, "LAK, whole hole": 1.45}}, "run_times": ["r²SCAN ground state, with core levels and field gradients, in VASP, 2 runs (168 to 169 atoms): 694 to 778 s each on 16 vCPUs (Intel Xeon).", "r²SCAN single point with a core hole, and its absorption at that density, in VASP, 2 runs (168 to 169 atoms): 1,434 to 2,751 s each on 16 vCPUs (AMD EPYC).", "r²SCAN single point with half a core hole, and its absorption at that density, in VASP, 2 runs (168 to 169 atoms): 2,250 to 3,520 s each on 16 vCPUs (AMD EPYC).", "LAK single point with a core hole, and its absorption at that density, in VASP, 2 runs (168 to 169 atoms): 1,547 to 3,284 s each on 16 vCPUs (Intel Xeon).", "LAK ground state, with core levels and field gradients, in VASP, 2 runs (168 to 169 atoms): 496 to 734 s each on 16 vCPUs (AMD EPYC)."]}